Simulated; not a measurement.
{"formula": "MnIrO4", "space_group": "I4_1md", "property": "magnetic ground state among collinear orders", "method": {"name": "r²SCAN+U (U = 1.7 eV on Mn)", "program": "The DFT code, and the DFT code for spin–orbit coupling, in r²SCAN's locally collinear form", "known_error": "On oxides and halides with a U in our tests, it told rightly whether a magnet has a net moment or is an antiferromagnet in 158 of 184, missed measured ordered moments by 0.3 μB on average, and gave an order to 10 of 11 that really have none. Its competing phases and elements may have used one too. Put on one zero, their energies agreed within 0.13 meV per atom in nine of ten, but about one magnetic run in fifty ended in another state."}, "notes": ["The moments are spins alone, and a site's is that within a sphere whose radius is about 0.4 of its atom's shortest bond. That holds only a third to three quarters of a 4d or 5d ion's spin.", "A label such as O1 counts that element's sites, in the structure's order.", "The values with spin–orbit coupling rest on a further run, with no atom moved and the spins started along c. All the others leave it out.", "The polarisation is averaged over about 0.1 eV.", "Moments that are too large can reverse the polarisation's sign, as they do in iron.", "The magnetic orders were compared without spin–orbit coupling, which is strong on Ir, and can change which is lowest."], "caution": "Some of these results are doubtful; see the notes after them.", "structure": {"cell": {"a": 6.347, "c": 6.043}, "sites": [["Mn", "4a", 0, 0, 0], ["Ir", "4a", 0, 0, 0.4971], ["O", "8b", 0, 0.1949, 0.7531], ["O", "8b", 0, 0.1943, 0.2397]], "relaxed_in": "r²SCAN+U (U = 1.7 eV on Mn)", "starting_structure": "a calculated one from the Alexandria database"}, "values": {"magnetic_order": "ferrimagnetic", "kind_of_order_is_decided_in_this_method": false, "net_moment_μB_per_formula_unit": 2.04, "magnetisation_T": 0.39, "site_moments_μB": {"Mn": 2.88, "Ir": -0.5, "O1": -0.16, "O2": -0.1}, "spin_polarisation_at_fermi_level_percent": 47, "with_spin_orbit": {"sizes_of_spin_moments_μB": {"Mn": 2.9, "Ir": 0.43, "O": {"from": 0.09, "to": 0.14}}, "net_spin_moment_μB_per_formula_unit": 2.25}, "without_it_on_the_same_k_points": {"sizes_of_spin_moments_μB": {"Mn": 2.87, "Ir": 0.51, "O": {"from": 0.1, "to": 0.16}}, "net_spin_moment_μB_per_formula_unit": 2.03}, "list_of_orders": [{"order": "parallel spins on Mn with Ir opposed", "energy_meV_per_magnetic_atom": 0}, {"order": "spins opposed in all of the Mn–Mn pairs at 3.51 Å, none at 5.41 Å and all at 7.26 Å (0.3 μB on Ir)", "energy_meV_per_magnetic_atom": 23}, {"order": "spins opposed in half of the Mn–Mn pairs at 3.51 Å, all at 5.41 Å and half at 7.26 Å (0.3 μB on Ir)", "energy_meV_per_magnetic_atom": 27}, {"order": "spins opposed in 1/4 of the Mn–Mn pairs at 3.51 Å, half at 5.41 Å and 3/4 at 7.26 Å (0.3 μB on Ir)", "energy_meV_per_magnetic_atom": 43}]}, "ground_state": {"method": "r²SCAN+U", "program": "The DFT code, and the DFT code for spin–orbit coupling, in r²SCAN's locally collinear form", "energy_above_hull_meV_per_atom": 16}, "notes_on_the_results": {"notes": ["By their coarse meshes of k-points, the list's energies can be several meV off.", "The magnetic order is undecided, since the lowest states are too close to rank with confidence. One of them has opposed spins and no net moment, and the values are for another.", "This is the lowest state found from 18 collinear starts. The list's distances and energies, per Mn, are from rougher runs with fewer k-points, on the structure relaxed from parallel spins. With the two compared states relaxed and with the full k-points, the best other state whose large spins aren't parallel lies 3.2 meV per Mn higher. The list leaves out further states, from +45 up.", "The electrons with a U may settle in several states, and this is the lowest that a search found in this cell.", "It isn't a half-metal: the minority spin has a gap of 1.51 eV, but the Fermi level lies 0.08 eV below it.", "The crystal comes out as a metal with its U, which suits insulators: a U favours moments, and an order of charges or orbitals that would open a gap can be missed.", "Spin–orbit coupling takes the ground state's density of states at the Fermi level from 0.31 to 0.39 per eV per atom.", "That build's U acts on slightly different orbitals, and its runs started from the ground state's moments, but not from its filling of the orbitals. Of the runs with and without the coupling, the DFT code warned, as it usually does for a metal with a U, that a state with another order of spins, orbitals or charges may be lower and have a gap.", "With spin–orbit coupling, Ir's spin density can point many ways within each atom, and r²SCAN has no unique form for that. The run with it takes the locally collinear form, which follows the spin's direction at each point. The gap and Ir's spin can depend strongly on that choice, and on the code. The projected form, which is the DFT code's default and takes only the spin along one axis, tends to give narrower gaps, and the multicollinear form wider ones. None is known to be the most accurate.", "The integral of the spin density's size, whatever its direction, is 4.47 μB per formula unit with the coupling and 4.62 without it."]}}